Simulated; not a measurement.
{"formula": "Ni2PtAl", "space_group": "I-4m2", "property": "Bader charges", "method": {"name": "r²SCAN, with Bader's analysis of the density", "program": "our DFT code", "known_error": "In our tests on over 100 crystals, our DFT code's and VASP's mean charges of an element differed by 0.01 e in the median, and by about 0.3 e at most, in perchlorates, where our DFT code's match a calculation with all the electrons."}, "notes": ["Sites are numbered by element in the order of the structure's list, and are given only where an element's atoms differ by 0.05 e or more.", "A Bader charge is not an oxidation state: in a salt it's usually smaller, and in an alloy it also counts how the atoms share the space.", "Our own script averages the atoms' charges, and gives any maximum of the density on a bond between two like atoms of a non-metal or metalloid to those atoms.", "Electrons between the atoms, as in an electride, count as an atom's unless the density has a maximum there.", "The values leave out spin–orbit coupling.", "The remaining notes are on the crystal's structure and ground state.", "r²SCAN can give a metal moments that are too large, or that the real one lacks, and can choose the wrong order."], "values": {"mean_charges_e": {"Ni": -0.15, "Pt": -1.79, "Al": 2.09}, "charges_of_unlike_sites_e": {"Ni1": -0.23, "Ni2": -0.07}, "mean_basin_volumes_Å3": {"Ni": 11.7, "Pt": 21.0, "Al": 5.1}}, "structure": {"cell": {"a": 3.744, "c": 7.078}, "sites": [["Ni", "2a", 0, 0, 0], ["Ni", "2c", 0, 0.5, 0.25], ["Pt", "2b", 0, 0, 0.5], ["Al", "2d", 0, 0.5, 0.75]], "relaxed_in": "r²SCAN", "starting_structure": "a calculated one from the Alexandria database"}, "ground_state": {"method": "r²SCAN", "program": "our DFT code", "energy_above_hull_meV_per_atom": 47, "magnetic_order": "ferromagnetic"}, "notes_on_the_results": {"notes": ["The remaining notes are on the crystal's structure and ground state.", "The crystal lies 47 meV per atom above another structure of this formula, one built by analogy with a form of Ni₂PtGa, in space group P4/mmm."]}, "run_times": {"this_property": ["Our DFT code, r²SCAN single point with Bader charges (4 atoms, 4,800 k-points, spin-polarised): 1.7 min on 4 vCPUs (Intel Xeon)."]}}